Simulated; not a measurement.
{"property": "migration barrier, by several methods", "host": "HfO2", "host_structure": "polar orthorhombic", "defect": "interstitial Ru", "charge": 1, "unpaired_electrons": 1, "definition": "The highest point of the lowest path that was found on which the guest can travel without end in at least one direction, counted from the defect's lowest form (a form is a relaxed local minimum), at a fixed charge and spin. As for diffusion in equilibrium, the path needn't pass through that form, though a guest that starts there has to get out of it first. The guest may take a host atom's site while that atom stays beside it (within 3.3 Å for the lowest form, unless the path has a lower one, and about 4.7 Å on the way, or 0.3 Å more in the larger cell). It leaves out the energy to form the defect, and any trapping at others. That path is r²SCAN's, for travel along [0 0 1]. A rough first look in r²SCAN tried the charges +4, +3, +2 and +1. This one was taken as the lowest of those over part of the gap. It needn't be the stable one at a given Fermi level.", "in_every_method": "The structures are r²SCAN's, in fixed supercells on the host's r²SCAN lattice, and the other methods' values are at those. A method shares the doubts of those that it builds on. There is no zero-point, thermal or spin–orbit term, and the two functionals have no added dispersion term. The number of unpaired electrons is held. A charged cell has a uniform background, and no correction, which would nearly cancel in a barrier.", "check_against_measurements": "The only measured barriers of interstitials in oxides were of H, Li and He in TiO₂, SnO₂ and In₂O₃. The methods agreed far better with each other than with those. The search can miss a lower form or path, which no later method would mend, and a measured barrier can include trapping or be along a harder direction.", "methods": [{"method": "r²SCAN", "program": "dft", "how": "Plane-wave PAW DFT, on the host's r²SCAN lattice, with the supercell fixed and all atoms free. Forms were relaxed from many starts and joined by climbing-image elastic bands, in r²SCAN at 420 eV, in 96 sites with one mean-value k-point. The search then went on from its low forms and hops in 288 sites with the Γ point. In all it took 162 relaxations and 108 bands in r²SCAN. r²SCAN's barrier is from single points on the deciding structures, at 520 eV with one mean-value k-point. Those runs were made earlier, and aren't among the times below.", "known_error": "It missed 5 measured barriers in oxides by 0.42 eV on average (at worst 1.16 too low).", "barrier_eV": 2.44}, {"method": "HSE06", "program": "dft", "how": "r²SCAN's value, plus the change from r²SCAN to HSE06 in self-consistent single points, in 96 sites at 520 eV with one mean-value k-point.", "known_error": "It missed 5 measured barriers in oxides by 0.44 eV on average (at worst 1.17 too low).", "barrier_eV": 2.54}, {"method": "RPA+ on r²SCAN's orbitals", "program": "dft", "how": "r²SCAN's value, plus the change from r²SCAN to exact exchange with random-phase correlation and a local short-range correction, evaluated once on r²SCAN's orbitals. That is for the whole cell of 96 sites at 500 eV, without the cores' correlation, at the one k-point (½, ½, 0).", "known_error": "It missed 5 measured barriers in oxides by 0.47 eV on average (at worst 1.16 too low). Another k-point moved its change by up to 0.24 eV in a test with a small gap, and by 0.03 or less in four others.", "barrier_eV": 2.53, "each_run_with_its_scf": ["82.3 minutes on 60 vCPUs, with 56 GiB", "89.8 minutes on 60 vCPUs, with 56 GiB"]}, {"method": "RPA+ on HSE06's orbitals", "program": "dft", "how": "HSE06's value, plus the change from HSE06 to exact exchange with random-phase correlation and a local short-range correction, evaluated once on HSE06's orbitals. That is for the whole cell of 96 sites at 500 eV, without the cores' correlation, at the one k-point (½, ½, 0).", "known_error": "It missed 5 measured barriers in oxides by 0.47 eV on average (at worst 1.16 too low). Other k-points moved its change by up to 0.05 eV in five hops in Si and Ge.", "barrier_eV": 2.57, "each_run_with_its_scf": ["102.8 minutes on 60 vCPUs, with 76 GiB", "116.8 minutes on 60 vCPUs, with 76 GiB"]}, {"method": "CCSD(T) embedded in RPA+", "program": "dft", "how": "The value in RPA+ on HSE06's orbitals, plus the change when coupled cluster with singles, doubles and perturbative triples replaces it for a region around the defect, in the same cell and at the same k-point. It keeps about 8 to 11 virtual natural orbitals for each occupied one, with an MP2 correction for more. The rest of the crystal stays in RPA+.", "known_error": "It missed 5 measured barriers in oxides by 0.46 eV on average (at worst 1.13 too low). A larger region or more virtual orbitals moved it by up to 0.03 eV in five simple closed-shell hops.", "why_null": "It wasn't run, since a region of whole shells, with all the nearest neighbours of the atoms that change, would have over about 33 occupied orbitals, the limit that was set for these machines' memory.", "barrier_eV": null}], "structures": {"about": "r²SCAN's places in the smaller cell, in Å, of the atoms near the change, at the minimum and then at the saddle, where like atoms are paired by nearness. The saddle needn't lie beside the minimum, so the arrows needn't show a single hop, and an atom's periodic image may be nearer to the guest than the place that is shown.", "unit_cell_ang": [[5.246, 0.0, 0.0], [0.0, 5.03, 0.0], [0.0, 0.0, 5.059]], "supercell_ang": [[10.493, 0.0, 0.0], [5.246, 10.061, 0.0], [5.246, 0.0, 10.118]], "atoms": ["Ru 0.00 0.00 0.00 → -0.43 -0.23 -0.88", "O -0.48 -1.32 -1.51 → 0.06 -1.92 -1.75", "O -1.04 -1.40 1.00 → -0.93 -1.35 0.95", "O 1.39 0.95 -1.15 → 1.29 0.87 -0.98", "Hf 0.44 -2.74 -0.15 → 0.49 -2.89 0.00", "O -1.39 1.46 -0.88 → -1.41 1.57 -0.66", "O -0.06 1.38 1.58 → -0.12 1.46 1.66", "Hf 0.83 -0.29 -2.83 → 0.96 -0.34 -2.97", "Hf -1.85 -2.63 -2.72 → -1.76 -2.66 -2.69", "O 2.05 -1.58 -1.46 → 2.38 -1.31 -1.65", "Hf -2.48 -0.26 -0.13 → -2.64 -0.07 0.07", "O -1.32 -3.63 -0.94 → -1.34 -3.65 -0.84", "O -0.79 -1.27 -3.99 → -0.77 -1.27 -4.01", "O -0.11 -3.64 -3.46 → -0.14 -3.75 -3.60", "Hf 0.46 2.59 -0.24 → 0.43 2.54 -0.17", "Hf 0.87 -0.28 2.48 → 0.74 -0.26 2.29", "O 1.78 -1.70 1.13 → 1.78 -1.61 1.00", "O -3.27 -1.67 -1.46 → -2.91 -1.46 -1.46", "O 1.30 -4.34 -0.95 → 1.31 -4.38 -0.99", "O 1.84 -1.68 -4.02 → 1.92 -1.78 -4.10", "O -0.13 1.39 -3.47 → -0.10 1.43 -3.40", "Hf 3.07 -0.27 -0.19 → 3.13 -0.21 -0.17", "O 2.54 0.71 1.63 → 2.46 0.75 1.61"]}, "run_times": ["r²SCAN single point, in the DFT code, 2 runs (97 atoms): 31 to 33 s each on 16 vCPUs (AMD EPYC).", "HSE06 single point, in the DFT code, 2 runs (97 atoms): 237 to 241 s each on 16 vCPUs (AMD EPYC).", "RPA+ single point on r²SCAN's orbitals, in the DFT code, 2 runs (97 atoms): 4,937 to 5,390 s each on 60 vCPUs (Intel Xeon).", "RPA+ single point on HSE06's orbitals, in the DFT code, 2 runs (97 atoms): 6,170 to 7,007 s each on 60 vCPUs (Intel Xeon)."]}